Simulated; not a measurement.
{"title": "H• breaking the Ge–Ge back bond of (*Ge)₂GeH₂, on Ge(100)-(2×1), with one H on each dimer atom (after 1 H₂)", "sort": "a radical's attack on a back bond", "process": "chemical etching, by neutral molecules or atoms in a vacuum, with no ions, light or solvent", "equation": "(*Ge)₂GeH₂ + H(g) → (*Ge)GeH₃ + *Ge•", "notation": "A star marks an atom that is bound to the rest of the solid, a dot a dangling bond, and (g) one molecule or atom in the gas.", "surface": "Ge(100)-(2×1), with one H on each dimer atom. The surface had already been through (*Ge)₂(*GeH)GeH + H₂(g) → (*Ge)₂GeH₂ + *GeH₂. Each earlier step gave the lowest such product that a search found, whatever its barrier.", "molecules": ["H, hydrogen atom"], "series": [{"series": "A radical breaks one of a surface atom's bonds (the etchant: H; the atom's end groups: H₂; the atom's bonds to the solid: 2; the atom that the radical attacks: the reacting one; the earlier steps: 1 × H₂; the kind of bond: one to the solid)", "what_changes": "the surface and its site, and where an atom has unlike bonds the one that breaks", "here": "Ge(100)-(2×1), with one H on each dimer atom; site 1; (*Ge)₂GeH₂; bond to *Ge (a back bond)"}, {"series": "A radical breaks one of a surface atom's bonds (the etchant: H; the surface: Ge(100)-(2×1), with one H on each dimer atom; the site: 1; the atom's end groups at first: H; the atom that the radical attacks: the reacting one; the kind of bond: one to the solid; the earlier steps' gas: H₂)", "what_changes": "the number of earlier steps on that atom, and where an atom has unlike bonds the one that breaks", "here": "1, (*Ge)₂GeH₂, bond to *Ge (a back bond)"}], "method": {"slab": "The slab was cut from the bulk crystal, with 7 atomic layers and an H-capped back. The lowest 2 layers and their H are held. For this record DFT relaxed all but the 32 held atoms of the slab's 82 (Ge₅₆H₂₆), in a periodic cell of 11.31 by 11.31 Å at 90° (1.28 nm²) that is 25 Å high. The cell's sides and the held atoms' places were set beforehand, with our DFT code, another plane-wave PAW code.", "dft": "Plane-wave PAW DFT in VASP 6.6.1, with a cutoff of 500 eV, a 2×2 mesh of k-points shifted from Γ by 0.5 and 0.5 of a step, Gaussian smearing of 0.01 eV and a dipole correction. Each gas is one molecule in a box, at the same cutoff. The PAW datasets are VASP's Ge_GW, Ge_d and H_GW, whose projectors are applied in real space on slabs. Of an element's two, the one with the d shell as valence is for its atoms in the bonds that the search named, those that leave, those bound to N, O or F before the step, and a gas's. Structures were converged on r²SCAN+rVV10's own forces, to 0.03 eV/Å unless a doubt says otherwise, by our optimiser, in which a learned potential only chooses the next point. Each energy is then a single point from a fresh start, with its total moment held at a whole number. Where a closed shell on a slab had orbitals that polarise easily, or a narrow gap, a start with opposed moments was tried too, and a triplet if that won, if the gap was narrow or, in r²SCAN+rVV10, if one atom had filled and empty levels close together. A molecule with a small gap was tried at other total moments. Other methods began from r²SCAN+rVV10's moments, and on a slab kept an open shell's total. The lowest state is given, and that search can miss a lower one. The values in HSE06-D3(BJ), rev-vdW-DF2 and RPBE are such single points on r²SCAN+rVV10's structures, and not those methods' own minima or saddles. RPBE has no dispersion term, so can put a state that dispersion binds, as it does a large adsorbed molecule, far too high. Short launches in RPBE start each run, seed its spins, and print the charges of r²SCAN+rVV10's orbitals, which they then hold still. Their energies and forces, of which VASP can warn, aren't used. HSE06's exact exchange is on VASP's coarser grid (PRECFOCK = Fast), which by an estimate puts about 1% of such cases off by 0.02 to 0.05 eV, or over 10% of a small value.", "search": "Paths were searched with the potential PET-MAD (PET-MAD-S 1.6, learned from r²SCAN without spin), with D3(BJ) added. From 2 choices of reacting atoms it relaxed 80 poses with the bonds half made, tried to climb from 5 of them to saddles, and drove the bonds from 10 other starts, and found 3 paths, repeats included. The lowest paths, if any, were then tried in DFT. A lower path, or another reaction altogether, may exist. Any barrier between the gas and the path's start wasn't searched for in DFT. Beside those counts, a second search from 28 new starts, with another learned potential, offered DFT no further path. Paths that begin after some other reaction were refused. That was so for 4 of the first search's tries, so another reaction may come first. The lowest product was also sought by a second search, from new starts. Products with no other broken bond were also sought from every side of the bond. The searches for paths gave DFT none of this step. In a further try DFT led the etchant to the bond along 5 open lines, which PET-MAD had helped to choose. On a line, one of the etchant's atoms was held near points 0.2 Å apart while the rest relaxed roughly, and was then let go. Saddles were sought freely from the humps of any line that ended as asked. Of 5 starts, 5 gave the step's new bonds with no other change, and none took the etchant to another atom or bond. The path that is given came from that try.", "clusters": "A value “on a cluster” is the slab's in HSE06-D3(BJ), plus the named method's less HSE06-D3(BJ)'s on H15Ge6, which is cut from each structure around the reacting atoms, with H on its 11 cut bonds. A gas is its own cluster. Those runs are PySCF's, all-electron and scalar-relativistic (X2C), with density fitting and no counterpoise correction. The functionals are in x2c-TZVPPall with added diffuse functions, and the VV10 and rVV10 terms are evaluated on densities that were converged without them. Whatever the cluster leaves out, such as most of a molecule's binding by dispersion, stays the hybrid's. As a test of the cut, the change from r²SCAN+rVV10 to HSE06-D3(BJ) in the reaction energy differs by 0.01 eV between cluster and slab, or 1% of that value. In six steps of deposition, ωB97M-V's values on a cluster lay a mean 0.07 eV (6%) from its values on the whole slab in our DFT code, mostly binding more, and 0.19 eV (25%) for one adsorption.", "zero_point_terms": "They are harmonic, from the vibrations of 10 atoms at and around the reacting bonds, with all the others held. DFT's are from central differences of 0.03 Å, which soften the turning of an X–H, so that a free H₂'s or HF's reads up to about 200i cm⁻¹. "}, "known_errors": ["For five abstractions of H from silanes and germane by H or Br atoms in the gas, whose measured activation energies are 0.03 to 0.22 eV, r²SCAN+rVV10 and HSE06-D3(BJ) gave no barrier, and CCSD(T) on r²SCAN+rVV10's paths was 67% too low, so all missed our mark. The highest step of one atom's removal didn't predict the measured activation energies of eight whole etches of Si and SiO₂, and missed our mark. Three of those, all by halogens or their atoms, had a stage for which no path to a stable product was found, and the other five were off by 0.8 eV on average (about 80%). These checks, and any counts of repeated searches, are from calculations in our DFT code, another code. The quickest 26 of 28 steps that were searched afresh in both codes had the same sort of outcome, though in one a search found only a part of the path. Their r²SCAN+rVV10 barriers and other energies differed by a mean 0.018 eV (under 2%), and by at most 0.05 eV but for two reaction energies (0.13 and 0.28 eV), whose searches probably found different products. The other 2 weren't compared.", "In a random 44 steps with a whole barrier, a harder search from another seed moved that by a mean 0.04 eV (3%), and lowered no highest saddle by over 0.05 eV, but in two it found only a barrier 0.3 or 0.5 eV (5 or 48%) higher. Of eight with a partial or stray path, it lowered one by 1.05 eV (75% of those barriers' mean). Of 11 with no barrier, it gave a saddle in one. ", "Energies are electronic ones, extrapolated to no smearing, with no zero-point, thermal or entropy terms and no spin–orbit coupling. They hold for this slab and coverage, and the slab's size wasn't varied for this case.", "A surface that earlier steps prepared may not be in its lowest form. "], "doubts": ["Semilocal DFT spreads an unpaired electron too widely, which usually lowers a radical's barriers, and can remove them."], "reacting_bonds": {"mechanism_searched": "The radical binds to the reacting Ge atom, and the bond parts. An attack on the bond's other atom is another step.", "site_and_mechanism": "directly", "bonds_to_form": ["Ge49–H83"], "bonds_to_break": ["Ge49–Ge42"]}, "outcome": "No barrier was found along this path. DFT followed it to the reacted state. It starts 0.07 eV below the reactants apart, with the gas's nearest atom 2.4 Å from one of the surface's. The etchant was led in along one line, and was let go 1.9 Å from the atom at which it was aimed. From any point to a later one the energy rose by no more than 0.01 eV. A free etchant may well be drawn to another atom first.", "values": [{"quantity": "barrier from the path's start to its end", "definition": "No saddle was found, in r²SCAN+rVV10. The other methods didn't test that.", "eV": {"r²SCAN+rVV10": 0.0}}, {"quantity": "reaction energy", "definition": "The energy of the path's end less that of the reactants apart. It's negative where the step releases energy. The product is the minimum in which this path ends, and may not be the lowest.", "eV": {"r²SCAN+rVV10": -1.08, "HSE06-D3(BJ)": -1.0, "rev-vdW-DF2": -1.22, "RPBE": -1.05, "ωB97M-V on a cluster": -1.1}, "agreement": "The slab's 3 methods with dispersion agree on the sign, and span 0.22 eV, or 20% of r²SCAN+rVV10's value. RPBE, without dispersion, has the same sign as r²SCAN+rVV10.", "zero_point_term_to_add_eV": {"r²SCAN+rVV10": 0.19}}], "notes": ["A separate search over sites and conformers found no product of this equation alone that lies more than 0.05 eV below this path's."], "states": {"about": "All of these are r²SCAN+rVV10's, unless a key names another method. An atom's number is its place in the cell, and a bonded neighbour is any atom within about 1.3 times the sum of the covalent radii, which at a saddle can be a mere contact. Energies count from the surface before the step, with any arriving gas far away. Stiff vibrations are the harmonic ones above 1300 cm⁻¹, of the atoms around the reacting bonds alone. An atom's moment is that within its Voronoi cell. A slab's gap and edges are those of the whole thin slab at its k-points, surface states and underside included, so they aren't the material's own. Those points omit Γ, so they can overstate even the slab's gap, and serve only to compare states. The dipole is the whole cell's, and is positive where its positive end is on top. Bader's charges are left out where their basins were doubtful, and on a slab with covalent bonds between like atoms, where their signs can mislead. Hirshfeld's are on another scale, and are usually several times smaller. ", "in_order": [{"state": "the surface before the step", "is": "a minimum", "lengths_Å": {"Ge49–Ge42": 2.43}, "stiff_vibrations_per_cm": [2058, 2076, 2095], "bonded_neighbours_Å": {"Ge42": "Ge49 2.43, Ge37 2.45, Ge50 2.45, Ge34 2.46", "Ge49": "H81 1.53, H73 1.54, Ge41 2.43, Ge42 2.43"}, "hirshfeld_charges_e": {"Ge42": 0.0, "Ge49": 0.11}, "gap_eV": {"r²SCAN+rVV10": 1.48, "HSE06-D3(BJ)": 1.85}, "band_edges_from_the_vacuum_eV": {"r²SCAN+rVV10": {"highest_filled": -4.93, "lowest_empty": -3.45}, "HSE06-D3(BJ)": {"highest_filled": -5.12, "lowest_empty": -3.27}}, "dipole_e_Å": -0.02}, {"state": "the arriving gas", "is": "an atom of H", "bonded_neighbours_Å": {"H83": "none"}, "hirshfeld_charges_e": {"H83": 0.0}, "moments_muB": {"molecule": 1.0, "H83": 1.0}}, {"state": "the path's start", "is": "no minimum, but the outer end of the line along which the etchant was led", "energy_eV": -0.07, "lengths_Å": {"Ge49–H83": 3.18, "Ge49–Ge42": 2.43}}, {"state": "the path's end", "is": "a minimum", "energy_eV": -1.08, "lengths_Å": {"Ge49–H83": 1.54, "Ge49–Ge42": 3.39}, "stiff_vibrations_per_cm": [2059, 2079, 2093, 2131], "bonded_neighbours_Å": {"Ge42": "Ge37 2.43, Ge50 2.44, Ge34 2.46", "Ge49": "H81 1.53, H73 1.53, H83 1.54, Ge41 2.44", "H83": "Ge49 1.54"}, "hirshfeld_charges_e": {"Ge42": 0.02, "Ge49": 0.15, "H83": -0.07}, "moments_muB": {"cell": 1.0, "Ge42": 0.5}, "gap_eV": {"r²SCAN+rVV10": 0.56, "HSE06-D3(BJ)": 0.88}, "dipole_e_Å": -0.05}]}, "structures": {"about": "Positions in Å of the reacting groups and the atoms that hold them, with the vacuum along +z. The minima and saddles are r²SCAN+rVV10's. The slab is periodic in its plane, so two bonded atoms may be printed a cell apart.", "the path's start": "Ge34 5.67 8.52 12.69; Ge37 8.44 5.61 12.52; Ge41 4.29 4.20 14.02; Ge42 7.13 7.04 14.02; Ge49 5.57 5.76 15.39; Ge50 9.02 7.96 15.28; H73 4.57 6.76 15.98; H81 6.26 5.06 16.57; H83 4.46 4.72 18.18", "the path's end": "Ge34 5.66 8.49 12.71; Ge37 8.47 5.61 12.50; Ge41 4.24 4.20 14.08; Ge42 7.15 6.99 13.99; Ge49 4.78 5.61 16.00; Ge50 9.00 7.92 15.27; H73 4.70 7.11 15.67; H81 6.10 5.31 16.71; H83 3.62 5.31 16.97"}, "run_times": ["search for the lowest product with the learned potential PET-MAD and D3(BJ), 2 runs (82 to 83 atoms): 131 to 141 s each on 16 vCPUs (AMD EPYC, Intel Xeon).", "relaxations with the learned potential PET-MAD and D3(BJ) (82 atoms): 147 s on 8 vCPUs (AMD EPYC).", "search for the step's paths with the learned potential PET-MAD and D3(BJ), 2 runs (83 atoms): 317 to 934 s each on 16 vCPUs (AMD EPYC).", "starts for a second search with the learned potential PET-MAD and D3(BJ), 2 runs (83 atoms): 150 to 194 s each on 8 vCPUs (AMD EPYC).", "searches for saddles and their ends with a learned potential, and not DFT, 2 runs (83 atoms): 46 to 152 s each on one shared H100.", "single points of a molecule or a capped cluster in HSE06-D3(BJ), ωB97M-V, r²SCAN+rVV10, in a triple-zeta basis, in PySCF, 4 runs (20 to 28 atoms): 148 to 1,149 s each on 16 vCPUs (AMD EPYC, Intel Xeon).", "single points of a molecule or a capped cluster in HSE06-D3(BJ), ωB97M-V, r²SCAN+rVV10, in a triple-zeta basis, in PySCF (1 atoms): 7 s on 8 vCPUs (Intel Xeon).", "search for open lines to the bond with the learned potential PET-MAD and D3(BJ) (83 atoms): 202 s on 16 vCPUs (Intel Xeon).", "first guesses at the step's saddles with the learned potential PET-MAD and D3(BJ) (83 atoms): 193 s on 16 vCPUs (AMD EPYC).", "relaxations with a learned potential, and not DFT (83 atoms): 34 s on one shared H100.", "checks of the proposed structures with the learned potential PET-MAD and D3(BJ) (83 atoms): 27 s on 8 vCPUs (AMD EPYC).", "search for an intact product with the learned potential PET-MAD and D3(BJ) (83 atoms): 379 s on 16 vCPUs (AMD EPYC)."]}